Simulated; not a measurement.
{"formula": "Mg3[BPO4(OH)3]2·6H2O", "space_group": "P-1", "property": "electric field gradients and quadrupole couplings", "method": {"name": "r²SCAN+rVV10", "program": "dft", "known_error": "In our tests on 74 crystals, 83 quadrupole couplings of various elements lay typically 10% from the measured ones, and within 25% four times in five, though small ones can be far off."}, "notes": ["The gradients are for atoms at rest. Vzz is the tensor's principal value of largest size. A coupling is the size of eQVzz/h, for the isotope's tabulated quadrupole moment Q (Stone, IAEA, INDC(NDS)-0833, 2021). A site's number counts its element's sites in the structure's order.", "Our tests had no ²H. Where water or a CH₃, NH₃ or NH₄ group turns, a measured coupling is an average, and can be far smaller.", "The remaining notes are on the crystal's structure and ground state.", "The gap in r²SCAN+rVV10 is typically 20 to 30% too narrow, by our tests."], "caution": "Some of these results are doubtful; see the notes after them.", "values": {"sites": {"Mg1": {"Vzz_1e21_V_per_m2": 2.18, "asymmetry": 0.32, "isotope": "25Mg", "quadrupole_coupling_size_MHz": 10.5, "highest_NQR_line_MHz": 3.09}, "Mg2": {"Vzz_1e21_V_per_m2": 0.47, "asymmetry": 0.94, "isotope": "25Mg", "quadrupole_coupling_size_MHz": 2.25, "highest_NQR_line_MHz": 0.602}, "H1": {"Vzz_1e21_V_per_m2": 3.37, "asymmetry": 0.12, "isotope": "2H", "quadrupole_coupling_size_MHz": 0.233, "highest_NQR_line_MHz": 0.182}, "H2": {"Vzz_1e21_V_per_m2": 3.29, "asymmetry": 0.11, "isotope": "2H", "quadrupole_coupling_size_MHz": 0.227, "highest_NQR_line_MHz": 0.177}, "H3": {"Vzz_1e21_V_per_m2": 2.99, "asymmetry": 0.12, "isotope": "2H", "quadrupole_coupling_size_MHz": 0.206, "highest_NQR_line_MHz": 0.161}, "H4": {"Vzz_1e21_V_per_m2": 3.44, "asymmetry": 0.12, "isotope": "2H", "quadrupole_coupling_size_MHz": 0.238, "highest_NQR_line_MHz": 0.185}, "H5": {"Vzz_1e21_V_per_m2": 3.11, "asymmetry": 0.12, "isotope": "2H", "quadrupole_coupling_size_MHz": 0.215, "highest_NQR_line_MHz": 0.168}, "H6": {"Vzz_1e21_V_per_m2": 3.72, "asymmetry": 0.11, "isotope": "2H", "quadrupole_coupling_size_MHz": 0.257, "highest_NQR_line_MHz": 0.2}, "H7": {"Vzz_1e21_V_per_m2": 3.54, "asymmetry": 0.11, "isotope": "2H", "quadrupole_coupling_size_MHz": 0.244, "highest_NQR_line_MHz": 0.19}, "H8": {"Vzz_1e21_V_per_m2": 2.86, "asymmetry": 0.15, "isotope": "2H", "quadrupole_coupling_size_MHz": 0.197, "highest_NQR_line_MHz": 0.156}, "H9": {"Vzz_1e21_V_per_m2": 3.49, "asymmetry": 0.09, "isotope": "2H", "quadrupole_coupling_size_MHz": 0.241, "highest_NQR_line_MHz": 0.187}, "B": {"Vzz_1e21_V_per_m2": 0.47, "asymmetry": 0.33, "Vzz_axis": "towards a neighbouring O", "isotope": "11B", "quadrupole_coupling_size_MHz": 0.459, "highest_NQR_line_MHz": 0.234}, "P": {"Vzz_1e21_V_per_m2": 3.1, "asymmetry": 0.25}, "O1": {"Vzz_1e21_V_per_m2": 10.8, "asymmetry": 0.63, "isotope": "17O", "quadrupole_coupling_size_MHz": 6.66, "highest_NQR_line_MHz": 1.87}, "O2": {"Vzz_1e21_V_per_m2": 7.77, "asymmetry": 0.32, "isotope": "17O", "quadrupole_coupling_size_MHz": 4.81, "highest_NQR_line_MHz": 1.42}, "O3": {"Vzz_1e21_V_per_m2": 8.19, "asymmetry": 0.41, "isotope": "17O", "quadrupole_coupling_size_MHz": 5.07, "highest_NQR_line_MHz": 1.48}, "O4": {"Vzz_1e21_V_per_m2": -13.4, "asymmetry": 0.82, "isotope": "17O", "quadrupole_coupling_size_MHz": 8.32, "highest_NQR_line_MHz": 2.27}, "O5": {"Vzz_1e21_V_per_m2": 11.3, "asymmetry": 0.97, "isotope": "17O", "quadrupole_coupling_size_MHz": 6.99, "highest_NQR_line_MHz": 1.86}, "O6": {"Vzz_1e21_V_per_m2": -11.9, "asymmetry": 0.81, "isotope": "17O", "quadrupole_coupling_size_MHz": 7.37, "highest_NQR_line_MHz": 2.01}, "O7": {"Vzz_1e21_V_per_m2": -11.5, "asymmetry": 0.91, "isotope": "17O", "quadrupole_coupling_size_MHz": 7.14, "highest_NQR_line_MHz": 1.92}, "O8": {"Vzz_1e21_V_per_m2": 8.4, "asymmetry": 0.3, "isotope": "17O", "quadrupole_coupling_size_MHz": 5.2, "highest_NQR_line_MHz": 1.53}, "O9": {"Vzz_1e21_V_per_m2": 11.2, "asymmetry": 0.79, "isotope": "17O", "quadrupole_coupling_size_MHz": 6.91, "highest_NQR_line_MHz": 1.89}, "O10": {"Vzz_1e21_V_per_m2": -12.8, "asymmetry": 0.81, "isotope": "17O", "quadrupole_coupling_size_MHz": 7.93, "highest_NQR_line_MHz": 2.17}}}, "structure": {"cell": {"a": 6.25, "b": 6.286, "c": 9.689, "alpha": 83.33, "beta": 83.95, "gamma": 73.34}, "sites": [["Mg", "1a", 0, 0, 0], ["Mg", "2i", 0.3196, 0.3357, 0.3336], ["H", "2i", 0.1368, 0.3416, 0.8465], ["H", "2i", 0.1468, 0.1548, 0.5682], ["H", "2i", 0.158, 0.3869, 0.5998], ["H", "2i", 0.2962, 0.6878, 0.1228], ["H", "2i", 0.3156, 0.6751, 0.4642], ["H", "2i", 0.3464, 0.1352, 0.8546], ["H", "2i", 0.3224, 0.3378, 0.0502], ["H", "2i", 0.4435, 0.6669, 0.8967], ["H", "2i", 0.5161, 0.9065, 0.3655], ["B", "2i", 0.236, 0.8739, 0.2873], ["P", "2i", 0.1367, 0.7551, 0.7218], ["O", "2i", 0.0114, 0.0132, 0.3391], ["O", "2i", 0.0131, 0.5788, 0.7115], ["O", "2i", 0.1716, 0.7678, 0.8741], ["O", "2i", 0.2146, 0.216, 0.9099], ["O", "2i", 0.2298, 0.8441, 0.1405], ["O", "2i", 0.2382, 0.26, 0.5448], ["O", "2i", 0.2806, 0.6612, 0.3692], ["O", "2i", 0.3551, 0.7116, 0.631], ["O", "2i", 0.4025, -0.0058, 0.3035], ["O", "2i", 0.3914, 0.3947, 0.1187]], "relaxed_in": "r²SCAN+rVV10", "starting_structure": "a measured one from the Crystallography Open Database"}, "ground_state": {"method": "r²SCAN+rVV10", "program": "dft", "energy_above_hull_meV_per_atom": 0, "magnetic_order": "none"}, "notes_on_the_results": {"notes": ["By Löwdin's projections, B's p orbital along the axis of Vzz holds 0.58 electrons, and the two across it 0.58 each on average. These counts move charge from anions to cations, so they compare only between sites with like neighbours, and to about 0.03 electron. In our tests an imbalance of under 0.2 electron followed the gradient poorly.", "Where the asymmetry is near 1, Vzz's sign and axis say little."]}, "run_times": {"this_property": ["r²SCAN+rVV10 single point with electric field gradients (45 atoms, 108 k-points): 16 s on 16 vCPUs (AMD EPYC).", "r²SCAN+rVV10 single point (45 atoms, 108 k-points): 24 s on 16 vCPUs (AMD EPYC).", "Together these used 11 vCPU-minutes."]}}